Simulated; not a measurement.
{"formula": "IrAsTe", "space_group": "P2_13", "property": "effective masses", "method": {"name": "r²SCAN without spin–orbit coupling or phonons, as the bare bands' conductivity masses, averaged over each edge's carriers at 300 K", "program": "The DFT code and BoltzTraP2 26.3.1", "known_error": "In our tests against HSE06 with spin–orbit coupling, r²SCAN's mean masses were 8% off for the electrons of 12 semiconductors and 13% off for the holes of nine, which were mostly too light."}, "notes": ["The distance to the next band is the least at one k-point, among the states within 0.1 eV of the edge.", "Spin–orbit coupling on its heavy atoms can change the masses markedly.", "Coordinates of k are in the reciprocal axes of the conventional cell."], "caution": "The crystal's structure or ground state is in some doubt; see the notes after the results.", "values": {"electron_mass_mₑ": 1.1, "electron_density_of_states_mass_mₑ": 1.0, "effective_density_of_conduction_states_at_300_K_per_cm3": 2.7e+19, "conduction_bottom_at": "Γ", "distance_to_the_next_conduction_band_eV": 0.38, "hole_mass_mₑ": 0.37, "hole_density_of_states_mass_mₑ": 2.0, "effective_density_of_valence_states_at_300_K_per_cm3": 7.2e+19, "valence_top_at": "near k = (0.38, 0, 0.35)", "distance_to_the_next_valence_band_eV": 0.24}, "structure": {"cell": {"a": 6.204}, "sites": [["Ir", "4a", 0.0111, 0.0111, 0.0111], ["As", "4a", 0.6221, 0.6221, 0.6221], ["Te", "4a", 0.3784, 0.3784, 0.3784]], "relaxed_in": "r²SCAN", "starting_structure": "a calculated one from the Materials Project"}, "ground_state": {"method": "r²SCAN", "program": "dft", "energy_above_hull_meV_per_atom": 0, "magnetic_order": "none"}, "notes_on_the_results": {"notes": ["The remaining notes are on the crystal's structure and ground state.", "Without spin–orbit coupling, a narrow gap in r²SCAN of a compound of Sb, Te, Hg or Tl can be too wide as well as too narrow."]}, "run_times": {"this_property": ["r²SCAN single point with band energies (12 atoms, 54 k-points, bands at 22 k-points): 16 s on 4 vCPUs (AMD EPYC).", "r²SCAN single point with band energies, 5 runs (12 atoms, 54 k-points): from 22 s (bands at 320 k-points) to 35 s (bands at 139 k-points) on 16 vCPUs, summing to 2.4 min.", "BoltzTraP2, band interpolation and Boltzmann transport (12 atoms, 8 bands, 613 irreducible k-points): 12 s on 4 vCPUs (AMD EPYC).", "Together these used 39 vCPU-minutes."]}}